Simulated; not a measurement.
{"formula": "YCuSnSe2S", "space_group": "Cmcm", "property": "dielectric response", "method": {"name": "r²SCAN perturbation theory, at 0 K", "program": "dft", "known_error": "In our tests against measurements, in r²SCAN, electronic permittivities over 5, in transition metals' compounds, were typically 16% too high (12 crystals)."}, "notes": ["In our tests on crystals that have gaps under 1.5 eV and no Pb or Bi, the electronic permittivity was up to 40% off.", "Our six compounds of Cu had electronic permittivities 15 to 38% too high.", "The indices and the reflectance, at normal incidence, hold well below the gap and above the vibrations, and the polarisability is by Clausius and Mossotti's relation. A single permittivity is a mean over directions, and the single index and the reflectance follow from the mean electronic permittivity. The principal indices are listed lowest first, and the birefringence is their spread.", "Tensors have x along a and y in the plane of a and b, and a Born tensor is that of the atom at its site's listed position, with a row for each direction of the field.", "The listed frequencies are harmonic, at Γ and transverse, with each degenerate set given once, and a negative one is imaginary. Stability away from Γ wasn't calculated.", "The values leave out spin–orbit coupling.", "The remaining notes are on the crystal's structure and ground state.", "r²SCAN puts Cu's and Ag's filled d levels too high, so such a compound's gap is typically 0.6 to 1.1 eV too narrow, and can close."], "values": {"static_permittivity": null, "electronic_permittivity": 11.0, "ionic_permittivity": null, "refractive_index": 3.32, "principal_refractive_indices": [3.251, 3.282, 3.42], "birefringence": 0.168, "reflectance_below_the_gap": 0.288, "electronic_polarisability_Å3_per_formula_unit": 24.9, "static_permittivity_tensor": null, "electronic_permittivity_tensor": [[11.7, 0, 0], [0, 10.8, 0], [0, 0, 10.6]], "born_charges_e": [{"site": "Y", "mean": 4.05, "tensor": [[4.08, 0, 0], [0, 3.54, 0.37], [0, -1.1, 4.52]]}, {"site": "Cu", "mean": 0.65, "tensor": [[0.72, 0, 0], [0, 0.99, 0], [0, 0, 0.24]]}, {"site": "Sn", "mean": 4.89, "tensor": [[5.56, 0, 0], [0, 4.72, 0], [0, 0, 4.38]]}, {"site": "Se", "mean": -3.22, "tensor": [[-3.64, 0, 0], [0, -3.1, 0.55], [0, 1.19, -2.91]]}, {"site": "S", "mean": -3.15, "tensor": [[-3.08, 0, 0], [0, -3.05, 0], [0, 0, -3.32]]}], "infrared_active_frequencies_cm-1": [-62, 9, 65, 72, 83, 102, 111, 146, 148, 152, 187, 188, 197, 208, 223, 251], "permittivity_that_each_adds": null, "other_optical_frequencies_cm-1": [-55, 53, 54, 66, 77, 85, 96, 121, 129, 139, 152, 154, 178, 178, 206, 223, 282], "highest_polar_longitudinal_frequency_cm-1": 287}, "structure": {"cell": {"a": 3.982, "b": 13.291, "c": 10.252}, "sites": [["Y", "4a", 0, 0, 0], ["Cu", "4c", 0, 0.4762, 0.25], ["Sn", "4c", 0, 0.7471, 0.25], ["Se", "8f", 0, 0.3556, 0.0689], ["S", "4c", 0, 0.0743, 0.25]], "relaxed_in": "r²SCAN", "starting_structure": "a calculated one from the Open Quantum Materials Database"}, "ground_state": {"method": "r²SCAN", "program": "dft", "energy_above_hull_meV_per_atom": 67, "magnetic_order": "none"}, "notes_on_the_results": {"notes": ["The static permittivity is too unsure to count as a result. A vibration at Γ is imaginary, at 62i cm⁻¹, so in r²SCAN the crystal would distort, unless zero-point motion or heat holds it. The ions' response holds only at a minimum. Moving the atoms along the vibration at 62i cm⁻¹ would lower the space group to Ama2. From the electrons and the real vibrations alone, the static permittivity would be 20.9 along a, 50.6 along b and 989 along c, with a mean of 353. That leaves out a polar vibration that came out imaginary or at zero, so a real crystal's value may be far higher for a field along that vibration's dipole.", "The lowest optical vibration's kinetic energy is 73% Sn and 15% Se, and the highest one's 97% S.", "The structure's symmetry forbids piezoelectricity."]}, "run_times": {"this_property": ["r²SCAN DFPT Γ-point phonons, permittivity and Born charges with their ground state (12 atoms, 81 k-points, 192-point k-mesh for the density and further k-points of its own for the field's response): 73 s on 16 vCPUs (AMD EPYC)."]}}